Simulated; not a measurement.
{"formula": "SrNiGa", "space_group": "C2/m", "property": "Bader charges", "method": {"name": "r²SCAN, with Bader's analysis of the density", "program": "our DFT code", "known_error": "In our tests on over 100 crystals, our DFT code's and VASP's mean charges of an element differed by 0.01 e in the median, and by about 0.3 e at most, in perchlorates, where our DFT code's match a calculation with all the electrons."}, "notes": ["A Bader charge is not an oxidation state: in a salt it's usually smaller, and in an alloy it also counts how the atoms share the space.", "Our own script averages the atoms' charges, and gives any maximum of the density on a bond between two like atoms of a non-metal or metalloid to those atoms.", "Electrons between the atoms, as in an electride, count as an atom's unless the density has a maximum there."], "caution": "The crystal's structure or ground state is in some doubt; see the notes after the results.", "values": {"mean_charges_e": {"Sr": 1.28, "Ni": -0.85, "Ga": -0.44}, "mean_basin_volumes_Å3": {"Sr": 20.2, "Ni": 20.6, "Ga": 24.1}}, "structure": {"cell": {"a": 11.529, "b": 4.047, "c": 7.258, "beta": 129.92}, "sites": [["Sr", "4i", 0.0676, 0, 0.3019], ["Ni", "4i", 0.3686, 0, 0.3085], ["Ga", "4i", 0.2781, 0, 0.8936]], "relaxed_in": "r²SCAN", "starting_structure": "a calculated one from the Alexandria database"}, "ground_state": {"method": "r²SCAN", "program": "our DFT code", "energy_above_hull_meV_per_atom": 96, "magnetic_order": "none"}, "notes_on_the_results": {"notes": ["The remaining notes are on the crystal's structure and ground state.", "Another structure of this formula, one from Alexandria in space group P4/nmm, lies 60 meV per atom below the crystal."]}, "run_times": {"this_property": ["Our DFT code, r²SCAN single point with Bader charges (6 atoms, 672 k-points): 72 s on 4 vCPUs (Intel Xeon)."]}}